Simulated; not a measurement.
{"formula": "MnPtCu2", "space_group": "P4/mmm", "property": "Bader charges", "method": {"name": "r²SCAN, with Bader's analysis of the density", "program": "our DFT code", "known_error": "In our tests on over 100 crystals, our DFT code's and VASP's mean charges of an element differed by 0.01 e in the median, and by about 0.3 e at most, in perchlorates, where our DFT code's match a calculation with all the electrons."}, "notes": ["A Bader charge is not an oxidation state: in a salt it's usually smaller, and in an alloy it also counts how the atoms share the space.", "Our own script averages the atoms' charges, and gives any maximum of the density on a bond between two like atoms of a non-metal or metalloid to those atoms.", "Electrons between the atoms, as in an electride, count as an atom's unless the density has a maximum there.", "The values leave out spin–orbit coupling.", "The remaining notes are on the crystal's structure and ground state.", "r²SCAN can give a metal moments that are too large, or that the real one lacks, and can choose the wrong order."], "caution": "The crystal's structure or ground state is in some doubt; see the notes after the results.", "structure": {"cell": {"a": 3.759, "c": 3.756}, "sites": [["Mn", "1a", 0, 0, 0], ["Pt", "1c", 0.5, 0.5, 0], ["Cu", "2e", 0, 0.5, 0.5]], "relaxed_in": "r²SCAN", "starting_structure": "a calculated one from the Alexandria database"}, "values": {"mean_charges_e": {"Mn": 0.9, "Pt": -0.99, "Cu": 0.05}, "mean_basin_volumes_Å3": {"Mn": 10.5, "Pt": 19.1, "Cu": 11.7}}, "ground_state": {"method": "r²SCAN", "program": "our DFT code", "energy_above_hull_meV_per_atom": 59, "magnetic_order": "ferromagnetic", "kind_of_order_is_decided_in_this_method": false}, "notes_on_the_results": {"notes": ["The remaining notes are on the crystal's structure and ground state.", "The magnetic order is undecided, since the lowest states are too close to rank with confidence."]}, "run_times": {"this_property": ["Our DFT code, r²SCAN single point with Bader charges (4 atoms, 4,000 k-points, spin-polarised): 2.2 min on 4 vCPUs (Intel Xeon)."]}}